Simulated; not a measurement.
{"formula": "Ba3ScTe5", "space_group": "P6_3/mcm", "property": "Seebeck coefficient against doping and temperature", "of": {"carriers": "electrons"}, "method": {"name": "Boltzmann equation at a constant relaxation time, on r²SCAN's bands with spin–orbit coupling and without rVV10", "program": "The DFT code and BoltzTraP2 26.3.1", "known_error": "In our tests on six undoped semimetals at 300 K, it had the wrong sign in four, and missed the measured coefficients by 9 to 177 μV/K. In later tests with the DFT code on ScAs and WSi₂, whose bands overlap by over 1 eV, it had the right signs, and missed their small coefficients by up to 7 μV/K. Our only test on a doped crystal whose bands overlap by over 0.1 eV in r²SCAN was Cu₃SbSe₄, which is really a semiconductor, and there it missed measured coefficients by up to 340 μV/K. Our checks add no k-points between the lines that a note describes, so a value can occasionally be off by several times what they show, above all where many bands cross near an edge, as in a supercell."}, "notes": ["Each mass is that of one parabolic band with as many electrons and the same conductivity or Seebeck coefficient. Those are of the electrons alone, and count the undoped crystal's own among them. The Seebeck mass is null where no such band was found.", "While one sign of carrier conducts, the coefficient depends on how the relaxation time changes with energy, and not on its length. The second set of values has scattering in proportion to the density of states, which in doped crystals missed measurements by more, nearly always falling short, and sometimes had the wrong sign. Among undoped semimetals it had the measured sign in CoSi, NbP, NbAs, TaAs and ScAs, but on r²SCAN's bands not in Fe₂VAl.", "Doping only moves the Fermi level in the static crystal's bands, which is crude at 10²¹ per cm³. Phonon drag and polarons are left out, and whether the crystal can be so doped or so heated isn't calculated."], "caution": "Some of these results are doubtful; see the notes after them.", "structure": {"cell": {"a": 10.137, "c": 6.92}, "sites": [["Ba", "6g", 0.388, 0, 0.25], ["Sc", "2b", 0, 0, 0], ["Te", "4d", "1/3", "2/3", 0], ["Te", "6g", 0.7637, 0, 0.25]], "relaxed_in": "r²SCAN+rVV10", "starting_structure": "a calculated one from the Open Quantum Materials Database"}, "values": {"net_doping_per_cm3": [1e+18, 1e+19, 1e+20, 1e+21], "seebeck_coefficient_microvolt_per_K": {"300 K": [-3, -3, -3, 12], "600 K": [-1, 0, 0, 24], "900 K": [3, 3, 5, 25]}, "seebeck_coefficient_with_scattering_by_density_of_states_microvolt_per_K": {"300 K": [78, 78, 70, 6], "600 K": [69, 70, 73, 8], "900 K": [61, 62, 66, 25]}, "seebeck_coefficient_by_axis_microvolt_per_K": {"a": {"300 K": [-61, -58, -30, 66], "600 K": [-61, -59, -41, 53], "900 K": [-53, -52, -43, 1]}, "c": {"300 K": [-3, -3, -3, 12], "600 K": [0, 0, 1, 24], "900 K": [3, 3, 5, 25]}}, "conductivity_over_relaxation_time_1e18_per_ohm_m_s": {"300 K": [140, 140, 140, 130], "600 K": [140, 140, 140, 130], "900 K": [140, 140, 140, 120]}, "conductivity_over_relaxation_time_by_axis_1e18_per_ohm_m_s": {"a": {"300 K": [0.56, 0.57, 0.64, 0.23], "600 K": [0.38, 0.39, 0.43, 0.29], "900 K": [0.32, 0.32, 0.34, 0.33]}, "c": {"300 K": [420, 420, 420, 400], "600 K": [420, 420, 420, 380], "900 K": [410, 410, 410, 360]}}, "undoped_seebeck_coefficient_microvolt_per_K": {"300 K": -3, "600 K": -1, "900 K": 3}, "undoped_seebeck_coefficient_with_scattering_by_density_of_states_microvolt_per_K": {"300 K": 78, "600 K": 69, "900 K": 61}, "undoped_seebeck_coefficient_by_axis_microvolt_per_K": {"a": {"300 K": -61, "600 K": -61, "900 K": -53}, "c": {"300 K": -3, "600 K": 0, "900 K": 3}}, "undoped_conductivity_over_relaxation_time_1e18_per_ohm_m_s": {"300 K": 140, "600 K": 140, "900 K": 140}, "undoped_conductivity_over_relaxation_time_by_axis_1e18_per_ohm_m_s": {"a": {"300 K": 0.56, "600 K": 0.38, "900 K": 0.32}, "c": {"300 K": 420, "600 K": 420, "900 K": 410}}, "undoped_carriers_of_each_sign_per_cm3": {"300 K": 1.5e+21, "600 K": 1.5e+21, "900 K": 1.5e+21}, "fermi_level_above_the_conduction_band_bottom_eV": {"300 K": [1.36, 1.36, 1.37, 1.52], "600 K": [1.34, 1.34, 1.36, 1.52], "900 K": [1.32, 1.32, 1.34, 1.52]}, "conductivity_mass_in_electron_masses": {"300 K": [0.67, 0.67, 0.68, 0.84], "600 K": [0.66, 0.66, 0.68, 0.82], "900 K": [0.65, 0.66, 0.67, 0.79]}, "seebeck_mass_in_electron_masses": {"300 K": [null, null, null, null], "600 K": [null, null, null, null], "900 K": [null, null, null, 0.14]}, "highest_power_factor_over_relaxation_time_1e10_W_per_m_K2_s": {"300 K": null, "600 K": 0.0044}, "doping_at_that_power_factor_per_cm3": {"300 K": null, "600 K": 1e+17}, "seebeck_coefficient_at_that_power_factor_microvolt_per_K": {"300 K": null, "600 K": -1}, "overlap_of_these_bands_eV": 1.66}, "ground_state": {"method": "r²SCAN+rVV10", "program": "dft", "energy_above_hull_meV_per_atom": 0, "magnetic_order": "none"}, "notes_on_the_results": {"notes": ["The undoped crystal's own electrons and holes change the coefficient by 10 μV/K or more up to 10²¹ per cm³ at 300 K, up to 10²¹ at 600 K and up to 10²¹ at 900 K, and the second set's often at heavier doping and lower temperature too. Those values, of which some even have their sign reversed, hang on the overlap, and on giving electrons and holes the same relaxation time. r²SCAN can close a real gap. HSE06 gives these bands no gap.", "The bands have an overlap of 1.66 eV, against an overlap of 1.78 eV without spin–orbit coupling. A narrow gap or an overlap can change much with the method, and these results with it.", "Within 0.3 eV of their bottom, the conduction bands have minima at H (2 valleys). Valleys with a barrier of under 15 meV between them count as one. Where two bands cross, the interpolation can make the crossing look like a valley.", "The sums count the calculated bands' states within 1.2 eV of the band edges, with BoltzTraP2's limit on the Fermi function's argument (fd._FD_XMAX) set to 60. For the second set, our script finds the mean squared velocity at each energy in bins of 0.005 meV, on up to eight randomly shifted k-meshes.", "BoltzTraP2 interpolated the bands from 850 k-points that symmetry leaves distinct, and misses further points in and around the overlap by about 3 meV. The crystal's lattice planes lie up to 8.8 Å apart, so each k-point near a band edge was put on a line of 16 across the zone, at right angles to those planes. As a check, the sums were repeated with lines of half as many, and on a coarser mesh of the interpolated bands, each time with other random shifts. That changes the given tables of Seebeck coefficients and conductivities by 3% or less, with a coefficient's size taken as at least 86 μV/K and at most 500. Any that it changes by over 5%, or doesn't give, is null, as is an axis's coefficient wherever its conductivity is. So is any mass or power factor that rests on one, or itself changes by over 10%, or whose best doping isn't settled.", "If the real crystal has a gap, even HSE06 may leave it too narrow or closed, since the structure was relaxed without one, which can move the bonds that set it.", "The undoped values hang on the overlap, and the coefficient above all on the assumption that electrons and holes have the same relaxation time. At 300 and 600 K the two sets disagree even in its sign, so the bands alone don't settle it.", "The values without an axis are for grains of all orientations side by side. It can conduct under 5% as well in the plane of a and b as it does at best, so the coefficient there is of little use, and a few carriers of the other sign can set it.", "The highest power factor is sought among the dopings of 10¹⁷ to 10²¹ per cm³ that give the coefficient the carriers' own sign, and leave the Fermi level within 0.5 eV of the overlap. At 600 K it is still rising at one of those limits. At 900 K there is no such doping. At 600 K its coefficient is under 100 μV/K in size, so the carriers' own conduction of heat would leave a poor thermoelectric."]}, "run_times": {"this_property": ["r²SCAN single point (18 atoms, 36 k-points): 24 s on 4 vCPUs (AMD EPYC).", "r²SCAN single point (18 atoms, 175 k-points): 11 s on 16 vCPUs (AMD EPYC).", "r²SCAN single point with band energies (18 atoms, 96 k-points, bands at 68 k-points): 21 s on 16 vCPUs (AMD EPYC).", "r²SCAN+SOC single point with band energies, 6 runs (18 atoms, 96 k-points): from 39 s (bands at 16 k-points) to 2.9 min (bands at 126 k-points) on 16 vCPUs (AMD EPYC), summing to 13 min.", "r²SCAN+SOC single point with band energies, 2 runs (18 atoms, 96 k-points): 3.4 min (bands at 147 k-points) and 3.5 min (bands at 148 k-points) on 16 vCPUs (Intel Xeon).", "BoltzTraP2, band interpolation and Boltzmann transport, 3 runs (18 atoms, 24 bands): from 44 s to 83 s (both of those: 850 irreducible k-points) on 4 vCPUs (AMD EPYC), summing to 2.9 min.", "BoltzTraP2, band interpolation and search for valleys (18 atoms, 24 bands, 561 irreducible k-points): 7 s on 4 vCPUs (AMD EPYC).", "Together these used 5.6 vCPU-hours."]}}